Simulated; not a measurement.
{"material": "amorphous Al₄₈Si₂₅Na₁₅Y₁₂ oxide", "family": "silicate glasses and oxynitrides", "design": {"base": "Al", "second": "Y", "second_percent": 12, "third": "Si", "third_percent": 25, "fourth": "Na", "fourth_percent": 15, "nitrogen": 0}, "nominal_atomic_percent": {"Al": 19.39, "Na": 6.06, "O": 59.6, "Si": 10.1, "Y": 4.85}, "method": "One cell of this glass, which learned potentials quenched from the melt and DFT then relaxed. One cell's values scatter about the glass's. Springs kept the hot anions from pairing. So fast a quench leaves more disorder than a real glass has, and the composition may really crystallise or unmix. VASP then calculated the cells in r²SCAN+rVV10 at one k-point, without spin. A cell counts as relaxed if no force is over 0.15 eV/Å. A learned potential proposes how the ions follow a strain or a field, and directions in which it slides are pinned. That can leave one cell's modulus a fifth too high. The moduli are Voigt's averages, an upper bound. Neighbours are counted within 1.32 times the cation's usual distance to its three nearest anions, and their means are over the cations. The mean bond length averages each kind of bond's median. The formation energy is from the elements' crystals and molecules, whose runs had their own cutoff and k-meshes, with no correction. The electrons' responses are plain r²SCAN's. The spectrum is of independent electrons on a finer mesh, with the empty bands raised by HSE06's shift. Tauc's line is fitted where α is 30,000 to 200,000 per cm, and no gap is given where it ends well below the cells' lowest transitions. The index is at 633 nm, from ε∞ in a finite field, with that spectrum's dispersion.", "check_against_measurements": {"summary": "Against measurements on dense films and bulk glasses of oxides and oxynitrides, this method's mean error, and its root-mean-square error in a change, were: density 1% low and 5% (45 cases); Young's modulus 18% low and 21% (29 cases); index 1% high and 3% (34 cases); dielectric constant κ 3% low and 37% (76 cases); Tauc gap 13% low and 23% (31 cases, and 1 with no value). Over amorphous materials of all sorts, they were 1% high and 2% for 50 bond lengths, and 1% high and 13% for 53 coordination numbers. No formation energy or thermal conductivity was compared.", "properties": {"density": {"bar": "met", "least_change_taken_as_resolved": "12%"}, "Young's modulus": {"bar": "missed, with an error in a change of 21% (23% among films), against a bar of 11% and 64% for predicting no change", "least_change_taken_as_resolved": "26%"}, "refractive index": {"bar": "missed, with an error in a change of 4.1% among films, against a bar of 3.5% and 19% for predicting no change", "least_change_taken_as_resolved": "7%"}, "dielectric constant κ": {"bar": "missed, with an error in a change of 37% (45% among films), against a bar of 15% and 90% for predicting no change", "least_change_taken_as_resolved": "57%"}, "Tauc gap": {"bar": "missed, with an error in a change of 23%, against a bar of 9% and 39% for predicting no change", "least_change_taken_as_resolved": "26%"}, "mean bond length": {"bar": "missed, with an error in a change of 2.7% among films, against a bar of 2% and 22% for predicting no change", "least_change_taken_as_resolved": "4%"}, "mean coordination number": {"bar": "missed, with an error in a change of 13% (15% among films), against a bar of 10% and 69% for predicting no change", "least_change_taken_as_resolved": "17%"}}}, "atoms_in_the_cell": {"Al": 19, "Na": 6, "O": 59, "Si": 10, "Y": 5}, "density_g_per_cm3": 3.233, "youngs_modulus_gpa": 101.592, "mean_coordination": 4.8, "mean_bond_length_angstrom": 1.968, "formation_energy_ev_per_atom": -3.137, "bulk_modulus_gpa": 76.325, "shear_modulus_gpa": 39.742, "failures": [], "structure_from_the_learned_potential": {"cubic_cell_side_angstrom": 10.641, "positions_angstrom": {"Al": [[0.217, 6.034, 0.091], [10.018, 4.226, 4.28], [7.964, 8.071, 8.119], [8.475, 10.086, 10.614], [6.008, 10.262, 7.709], [5.015, 7.485, 7.265], [1.666, 8.494, 7.098], [0.302, 1.503, 3.006], [5.5, 0.617, 0.082], [9.843, 9.059, 2.157], [0.31, 2.218, 6.27], [3.855, 9.571, 1.513], [6.059, 3.315, 1.418], [1.908, 7.377, 1.695], [1.148, 9.72, 10.316], [0.184, 6.928, 4.414], [2.417, 1.512, 0.753], [5.993, 8.133, 10.3], [3.076, 4.468, 1.067]], "Na": [[9.556, 9.619, 5.06], [8.028, 2.554, 9.575], [6.376, 9.001, 3.233], [0.726, 3.002, 9.352], [3.923, 1.441, 3.425], [8.291, 6.505, 2.571]], "O": [[4.08, 9.613, 3.229], [1.659, 9.07, 8.743], [10.045, 0.02, 3.132], [9.871, 4.804, 2.605], [3.865, 7.176, 1.626], [5.3, 7.577, 5.387], [7.462, 0.553, 7.097], [2.275, 8.973, 0.867], [9.091, 0.478, 9.131], [5.051, 0.228, 8.99], [0.653, 7.554, 6.061], [8.405, 3.314, 4.315], [3.738, 5.945, 4.387], [1.669, 7.518, 3.437], [1.162, 5.144, 4.667], [4.21, 3.048, 7.997], [1.747, 0.709, 9.938], [10.119, 0.72, 6.594], [6.169, 4.848, 4.729], [10.001, 4.471, 0.06], [5.983, 2.014, 2.511], [1.983, 2.157, 7.055], [0.076, 7.394, 1.207], [4.069, 4.878, 9.94], [10.225, 9.796, 0.434], [2.419, 3.127, 0.218], [5.58, 5.823, 7.254], [5.41, 9.426, 0.662], [9.678, 7.99, 3.576], [8.147, 9.491, 1.719], [9.807, 2.314, 1.813], [7.742, 3.758, 1.2], [6.511, 4.228, 8.99], [7.295, 0.074, 4.451], [0.268, 2.557, 4.509], [9.127, 9.113, 7.368], [5.377, 2.617, 10.483], [5.171, 0.15, 6.24], [2.714, 4.102, 2.786], [4.949, 4.721, 1.657], [7.603, 8.738, 9.712], [7.65, 4.173, 6.72], [10.315, 3.49, 7.225], [6.44, 8.613, 7.396], [3.263, 3.651, 5.422], [1.965, 5.853, 0.631], [3.935, 0.656, 0.937], [9.552, 5.738, 5.12], [7.27, 0.784, 0.285], [1.837, 1.253, 2.348], [6.367, 6.73, 0.619], [2.222, 4.818, 7.633], [6.252, 2.373, 5.47], [2.311, 9.885, 6.241], [8.13, 6.322, 8.053], [0.54, 6.455, 9.069], [3.218, 7.549, 7.06], [4.791, 7.682, 9.098], [5.975, 6.717, 3.111]], "Si": [[6.959, 5.198, 7.75], [9.061, 0.08, 7.601], [7.174, 3.692, 5.248], [5.343, 6.202, 4.542], [5.244, 6.349, 1.683], [6.535, 0.81, 5.619], [2.668, 4.68, 4.261], [9.353, 3.843, 1.427], [2.939, 3.526, 7.018], [4.975, 3.709, 9.319]], "Y": [[2.839, 6.467, 9.087], [2.936, 0.374, 8.021], [10.504, 5.582, 7.138], [3.201, 8.438, 4.71], [7.934, 1.03, 2.509]]}}, "structure_relaxed_by_dft": {"cubic_cell_side_angstrom": 10.601, "positions_angstrom": {"Al": [[0.193, 6.019, 0.111], [10.031, 4.175, 4.293], [7.948, 8.044, 8.079], [8.445, 10.08, 10.568], [6.007, 10.21, 7.714], [4.995, 7.464, 7.21], [1.643, 8.477, 7.048], [0.299, 1.457, 2.975], [5.487, 0.649, 0.087], [9.78, 8.966, 2.126], [0.339, 2.183, 6.222], [3.834, 9.574, 1.501], [6.039, 3.304, 1.442], [1.909, 7.363, 1.688], [1.132, 9.683, 10.255], [0.195, 6.892, 4.398], [2.394, 1.512, 0.719], [5.957, 8.135, 10.247], [3.058, 4.459, 1.052]], "Na": [[9.491, 9.558, 5.038], [8.028, 2.575, 9.545], [6.347, 8.957, 3.174], [0.725, 2.979, 9.272], [3.89, 1.457, 3.383], [8.231, 6.281, 3.049]], "O": [[4.081, 9.622, 3.213], [1.663, 9.006, 8.704], [10.009, 10.578, 3.116], [9.885, 4.756, 2.616], [3.845, 7.157, 1.618], [5.296, 7.56, 5.344], [7.436, 0.551, 7.066], [2.269, 8.953, 0.849], [9.074, 0.52, 9.089], [5.042, 0.241, 8.971], [0.622, 7.512, 6.051], [8.404, 3.261, 4.316], [3.736, 5.906, 4.357], [1.67, 7.489, 3.43], [1.163, 5.115, 4.652], [4.207, 3.053, 7.983], [1.738, 0.707, 9.863], [10.086, 0.707, 6.533], [6.221, 4.854, 4.68], [9.953, 4.445, 0.054], [5.956, 1.996, 2.526], [1.983, 2.152, 7.045], [0.075, 7.393, 1.215], [4.045, 4.903, 9.92], [10.174, 9.755, 0.409], [2.397, 3.126, 0.193], [5.546, 5.795, 7.211], [5.394, 9.415, 0.671], [9.622, 7.927, 3.572], [8.099, 9.46, 1.694], [9.767, 2.281, 1.791], [7.709, 3.78, 1.248], [6.491, 4.234, 8.986], [7.242, 0.039, 4.443], [0.31, 2.519, 4.465], [9.119, 9.083, 7.347], [5.349, 2.627, 10.469], [5.125, 0.131, 6.257], [2.713, 4.05, 2.77], [4.926, 4.701, 1.662], [7.549, 8.762, 9.642], [7.615, 4.13, 6.716], [10.28, 3.475, 7.133], [6.434, 8.569, 7.334], [3.266, 3.63, 5.41], [1.936, 5.834, 0.648], [3.918, 0.685, 0.919], [9.502, 5.695, 5.091], [7.251, 0.822, 0.279], [1.828, 1.204, 2.308], [6.32, 6.703, 0.55], [2.207, 4.816, 7.615], [6.201, 2.356, 5.444], [2.272, 9.873, 6.189], [8.101, 6.297, 8.025], [0.512, 6.448, 9.049], [3.203, 7.537, 6.992], [4.754, 7.707, 9.033], [5.962, 6.698, 3.071]], "Si": [[6.925, 5.178, 7.727], [9.038, 0.094, 7.565], [7.16, 3.652, 5.235], [5.335, 6.18, 4.506], [5.228, 6.328, 1.645], [6.479, 0.788, 5.603], [2.668, 4.643, 4.242], [9.326, 3.823, 1.434], [2.932, 3.523, 7.008], [4.951, 3.723, 9.31]], "Y": [[2.802, 6.491, 9.052], [2.957, 0.367, 7.971], [10.439, 5.567, 7.131], [3.199, 8.442, 4.677], [7.903, 1.002, 2.52]]}}, "run_times": ["melt and quench on the learned potential PET-MAD-S 1.6 (with VASP's single points, to correct its pressure), 6 runs (99 atoms): 5,242 to 11,307 s each on 4 vCPUs (AMD EPYC, Intel Xeon).", "r²SCAN+rVV10 relaxation in VASP, 6 runs (99 atoms): 548 to 2,137 s each on 16 vCPUs (AMD EPYC, Intel Xeon).", "r²SCAN response to a field in VASP, 4 runs (99 atoms): 588 to 1,683 s each on 16 vCPUs (AMD EPYC, Intel Xeon).", "r²SCAN+rVV10 force constants in VASP, 4 runs (99 atoms): 723 to 1,589 s each on 16 vCPUs (AMD EPYC, Intel Xeon).", "r²SCAN+rVV10 elastic constants in VASP, 6 runs (99 atoms): 1,388 to 2,339 s each on 16 vCPUs (AMD EPYC, Intel Xeon).", "HSE06 levels in VASP, 4 runs (99 atoms): 131 to 197 s each on 16 vCPUs (AMD EPYC).", "r²SCAN optical spectrum in VASP, 4 runs (99 atoms): 577 to 911 s each on 16 vCPUs (AMD EPYC)."]}